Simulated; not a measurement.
{"step": "SiHCl* → SiH* + Cl*", "face": "Mo₅Si₃(110)", "about": "Part of a network of reactions for the thermal atomic layer deposition of Mo5Si3 on itself. The slab was cut from the crystal at rev-vdW-DF2's lattice (a = 9.661, c = 4.905 Å), and is 6.8 Å thick, with its lowest 39% of atoms held and Si outermost. In rev-vdW-DF2 it had the lowest surface energy of 18 endings of 3 low-index faces that aren't polar, each in its smallest cell, at chemical potentials midway between those of the film's equilibria with its two neighbouring solids. In rev-vdW-DF2's tests of this slab with Cl, CO and an adatom, a finer k-mesh than the energies' moved an energy of adsorption by up to 0.01 eV (0.7%), a wider cell (where the site was the same) by 0.010 eV (0.5%), and more held layers by 0.11 eV (5.8%), where the percentages are of those energies' mean size.", "method": "Plane-wave PAW DFT in our DFT code. rev-vdW-DF2 made the structures and vibrations, from starts that learned potentials proposed, and r²SCAN+rVV10, optB88-vdW and RPBE are single points on those structures. optB88-vdW is close kin to rev-vdW-DF2, so their agreement shows little, and RPBE has no dispersion, so it binds large fragments too weakly. A star marks what is adsorbed. Each fragment is alone in its cell on a clean face, where a film that grows is crowded and rough. Energies are electronic, with no zero-point energy unless they say so. The slab is Mo30Si24, with its lowest 21 atoms held, in a cell of 1.01 nm² by 22.5 Å, with a dipole correction. Its k-mesh is 2×2 shifted for structures and 3×3 for energies, which are extrapolated from a Gaussian smearing of 0.2 eV. Each energy had a search for lower electronic states. rev-vdW-DF2's also tested for a magnet, and the other methods have spin only where it found one. Wavenumbers are with the slab held still, so by the reduced mass the stretch of a bond to one of its atoms is too low, by up to about half where that atom is much the lighter. Reactants and products are each at their lowest found, and apart, from runs that aren't among those timed here. Atoms count as bonded within 1.22 times the sum of their covalent radii plus 0.1 Å, and hollows of different stacking aren't told apart.", "search": "The learned potential PET-MAD began 18 scans and 40 guesses with the bonds half made, and refined the lowest, which it also tried at 24 other places. Another learned potential climbed from 32 copies of the lowest tops. DFT tried 2 of the lowest paths, and a lower one may exist. Moves between sites and conformers are taken to be faster than the step. One calculator jumped between all these structures, which is the likely cause of any warning on its trajectory's energy.", "known_errors": ["Against 15 barriers of small molecules on Ru, Rh, Ir and NiAl, derived from measurements (three are those of functionals that match molecular beams, one of them RPBE), the mean absolute error was 0.41 eV (46% of the mean size) in rev-vdW-DF2, 0.50 (55%) in r²SCAN+rVV10, 0.35 (39%) in optB88-vdW and 0.16 (18%) in RPBE. On average rev-vdW-DF2 put the 7 from the gas 0.56 eV (77%) too low, the 5 splittings on the surface 0.29 eV (31%) too low and the 3 recombinations 0.28 eV (22%) too high. In rev-vdW-DF2, 29 differences between them of over 0.2 eV (0.87 on average) were 58% off, and 86% had the right sign. So rev-vdW-DF2 missed our pass mark (0.2 eV and 25%, with differences under 50% off and 85% right in sign). RPBE met it. Trends between faces are barely tested. No measured case had a halogen, a precursor or a large ligand, or was on Mo or a silicide.", "A random 162 steps were searched again on PET-MAD alone, about three times as hard and from another seed. In rev-vdW-DF2 its top was over 0.1 eV lower (about 14% of a typical barrier) in 24, and that much higher in 11. Only 10 of the lower ones were converged saddles that lead to the products, and those were at most 0.5 eV lower.", "As a test of the program alone, VASP made r²SCAN+rVV10 single points on the same structures for 1099 steps of smaller fragments without spin. Its barriers differed from our DFT code's by a mean 0.004 eV (0.6% of their mean size), and by at most 0.03."], "outcome": "The top is a saddle that was converged on DFT's forces, with a negative curvature along its mode. DFT relaxations from its two sides gave the structures before and after it. Those could stop at 0.05 eV/Å, so either may be a shelf and no true minimum.", "top_above_the_reactants_eV": {"rev-vdW-DF2": 0.78, "r²SCAN+rVV10": 0.87, "optB88-vdW": 0.82, "RPBE": 0.97, "range": "0.19 eV, 22% of their mean size (0.09 eV without RPBE)"}, "reaction_energy_eV": {"rev-vdW-DF2": -0.37, "r²SCAN+rVV10": -0.42, "optB88-vdW": -0.33, "RPBE": -0.18, "range": "0.24 eV, 74% of their mean size (0.09 eV without RPBE)", "signs": "agree"}, "rates": {"about": "By transition-state theory, at kT/h over the highest in free energy of the top and the two sides, with no tunnelling, diffusion or count of equivalent paths. Where two fragments meet, a constant is per site, and is to be multiplied by both coverages. The adsorbate's atoms vibrate harmonically on a rigid slab, with imaginary modes and those under 50 cm⁻¹ raised to that, which understates the entropy of what is loosely bound.", "°C": [200, 300, 400], "forward": {"rev-vdW-DF2_zero_point_change_to_the_top_eV": -0.03, "rev-vdW-DF2_prefactor_over_the_top_at_300_°C_per_s": "2.5e+12", "log10_rate_constant_per_s": {"rev-vdW-DF2": [4.4, 5.8, 6.8], "r²SCAN+rVV10": [3.4, 5.0, 6.1], "optB88-vdW": [4.0, 5.5, 6.6], "RPBE": [2.4, 4.2, 5.4], "range": [2.0, 1.6, 1.4], "range_without_RPBE": [1.0, 0.8, 0.7]}}, "backward": {"rev-vdW-DF2_zero_point_change_to_the_top_eV": -0.01, "rev-vdW-DF2_prefactor_over_the_top_at_300_°C_per_s": "8.6e+12", "log10_rate_constant_per_s": {"rev-vdW-DF2": [0.8, 2.9, 4.4], "r²SCAN+rVV10": [-0.7, 1.7, 3.4], "optB88-vdW": [0.8, 3.0, 4.5], "RPBE": [0.9, 3.0, 4.5], "range": [1.6, 1.3, 1.1], "range_without_RPBE": [1.5, 1.3, 1.1]}}}, "in_rev-vdW-DF2": {"apart": {"SiHCl*": "Si to 2 Mo", "Cl*": "Cl to 2 Mo", "SiH*": "Si to 2 Mo and 1 Si"}, "along_the_path": {"before": {"eV_against_the_top_on_the_structures_mesh": -0.73, "parting_Si1–Cl3_Å": 2.11, "bonded": "Si to 2 Mo"}, "top": {"eV_against_the_top_on_the_structures_mesh": 0.0, "parting_Si1–Cl3_Å": 2.83, "bonded": "Si to 2 Mo and 1 Si; Cl to 1 Si"}, "after": {"eV_against_the_top_on_the_structures_mesh": -1.08, "parting_Si1–Cl3_Å": 4.24, "bonded": "Si to 2 Mo and 1 Si; Cl to 2 Mo"}}, "at_the_top": {"bonds_to_the_slab_Å": {"Si1–Mo(s)": [2.42, 2.42], "Si1–Si(s)": [2.91], "Cl3–Si(s)": [2.37]}, "own_bonds_Å": {"Si1–H2": 1.5}, "bader_charge_e": -0.55, "bader_charges_e": {"Si1": 0.72, "H2": -0.61, "Cl3": -0.67}, "work_function_eV": {"clean": 4.92, "with_it": 4.85}, "d_band_centre_of_the_bonded_atoms_when_clean_eV": -0.32, "largest_move_of_a_slab_atom_Å": 0.16, "wavenumbers_cm-1": "138i 78 90 175 238 360 477 519 2099", "structure_Å": "Si1 0.00 0.00 1.07; H2 -0.01 0.01 2.57; Cl3 2.06 -1.92 1.35; Si(s) 1.56 -1.45 -0.92; Mo(s) 0.75 1.23 -0.87; Mo(s) -1.17 -0.84 -0.87"}}, "run_times": ["a search for a fragment's poses with the learned potential PET-MAD (57 atoms): 150 s on 16 vCPUs (AMD EPYC).", "a search for a step's saddles with the learned potential PET-MAD (57 atoms): 578 s on 16 vCPUs (AMD EPYC).", "rev-vdW-DF2 search for a saddle and its ends in our DFT code, with the learned potential PET-MAD choosing the steps (57 atoms): 327 s on 16 vCPUs (AMD EPYC).", "rev-vdW-DF2 relaxation of a slab in our DFT code (54 atoms): 20 s on 16 vCPUs (AMD EPYC).", "rev-vdW-DF2 single point on a slab in our DFT code, with a search for lower electronic states, 3 runs (54 to 57 atoms): 14 to 342 s each on 16 vCPUs (AMD EPYC, Intel Xeon).", "r²SCAN+rVV10 single point on a slab in our DFT code, with a search for lower electronic states, 2 runs (54 to 57 atoms): 105 to 115 s each on 16 vCPUs (Intel Xeon).", "optB88-vdW single point on a slab in our DFT code, with a search for lower electronic states, 2 runs (54 to 57 atoms): 19 to 29 s each on 16 vCPUs (AMD EPYC).", "RPBE single point on a slab in our DFT code, with a search for lower electronic states, 2 runs (54 to 57 atoms): 16 to 51 s each on 16 vCPUs (AMD EPYC).", "searches for saddles and their ends with a learned potential, and not DFT (57 atoms): 46 s on one shared H100.", "rev-vdW-DF2 force constants of an adsorbate by finite differences in our DFT code (57 atoms): 422 s on 16 vCPUs (Intel Xeon)."]}